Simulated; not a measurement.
{"formula": "Na2ScSbS4", "space_group": "Imma", "property": "band gap", "method": {"name": "HSE06, without phonons or spin–orbit coupling, but for the values that name the coupling", "program": "dft", "known_error": "In our tests on 150 semiconductors to which it gave 1 to 4 eV, HSE06 missed the measured gap by 0.3 eV on average, and was up to about 1 eV too narrow in ionic ones."}, "notes": ["The change that spin–orbit coupling makes to the gap is from HSE06 made self-consistent with it.", "In our tests on 16 gaps under 4 eV, HSE06 with the coupling was 0.2 eV narrower than measured on average, and it can be 1 eV narrower in an ionic crystal.", "Coordinates of k are in the reciprocal axes of the conventional cell."], "structure": {"cell": {"a": 7.754, "b": 7.909, "c": 11.111}, "sites": [["Na", "4a", 0, 0, 0], ["Na", "4c", 0.25, 0.25, 0.25], ["Sc", "4d", 0.25, 0.25, 0.75], ["Sb", "4b", 0, 0, 0.5], ["S", "8h", 0, 0.0246, 0.7449], ["S", "8i", 0.2437, 0.25, 0.5146]], "relaxed_in": "r²SCAN", "starting_structure": "a calculated one from the Alexandria database"}, "values": {"band_gap_eV": 1.94, "gap_type": "indirect", "valence_top_at": "zone-boundary point k = (0, 0, 1)", "conduction_bottom_at": "zone-boundary point k = (0.5, 0, 0.5)", "least_direct_gap_eV": 2.3, "least_direct_gap_at": "zone-boundary point k = (0, 0, 1)", "band_gap_with_spin_orbit_eV": 1.88, "least_direct_gap_with_spin_orbit_eV": 2.29}, "ground_state": {"method": "r²SCAN", "program": "dft", "energy_above_hull_meV_per_atom": 38, "band_gap_eV": 1.59, "band_gap_with_spin_orbit_eV": 1.56, "magnetic_order": "none"}, "run_times": {"this_property": ["HSE06 single point with band energies, 2 runs (16 atoms): 16 s (16 k-points, bands at 1 k-point) and 38 s (3×3×3 k-mesh, bands at 7 k-points) on 16 vCPUs (Intel Xeon).", "HSE06+SOC single point with band energies (16 atoms, 16 k-points, bands at 1 k-point): 45 s on 32 vCPUs (Intel Xeon).", "Together these used 38 vCPU-minutes."]}}